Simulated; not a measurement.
{"formula": "Ti6C2O3N", "space_group": "C2/m", "property": "orbital make-up of the electronic states", "method": {"name": "r²SCAN, with Löwdin's projections of the states", "program": "our DFT code", "known_error": "In our tests on 61 crystals, our DFT code and VASP agreed within 0.05 eV on a centre and 1 point on a share nine times in ten, but another choice of orbitals often changes a share by 10 to 60% of itself, and typically moves a centre by 0.1 eV, or by 0.3 for an early metal's d and 0.7 for a metal's p."}, "notes": ["Our DFT code projects the states on free atoms' orbitals, made orthogonal by Löwdin's method, and our own script averages over energy, so counts and shares are approximate.", "A shell's centre is the mean energy of the middle 80% of its filled states, over all its element's atoms, and its marks are the means around their 10% and 90% points. Its count includes its share of the bonds, so a formally empty shell has one too.", "What a shell has below the lowest energy that is counted, as in the 2s bands of N, O and F, is left out, so its count can be short.", "Energies are from the Fermi level, and states are counted down to −12 eV. A shell may have gaps between its marks, so its centre is a mean and needn't be a level. Weight in a distant band can pull a mark far out, and the centre too.", "Densities of states are of both spins, and are converged to about 5%, except beside narrow peaks and in dips. Those at the Fermi level are averaged over about 0.1 eV, so beside a steep edge they take in its tail.", "The rest of the states lies in shells that aren't named, such as most elements' outer s, or in no orbital, as between the atoms. Most metals' empty p shells aren't projected on, so their neighbours' counts and shares take in part of that weight."], "values": {"filled_shells": {"Ti 3d": {"electrons_per_atom": 2.6, "centre_eV": -3.62, "lower_mark_eV": -7.6, "upper_mark_eV": -0.4}, "C 2p": {"electrons_per_atom": 3.4, "centre_eV": -4.3, "lower_mark_eV": -6.1, "upper_mark_eV": -3.5}, "O 2p": {"electrons_per_atom": 5.0, "centre_eV": -6.85, "lower_mark_eV": -8.0, "upper_mark_eV": -4.9}, "N 2p": {"electrons_per_atom": 4.2, "centre_eV": -5.76, "lower_mark_eV": -7.2, "upper_mark_eV": -4.5}}, "states_at_the_fermi_level_per_eV_per_atom": 0.43, "mean_states_per_eV_per_atom_in_ranges_from_the_fermi_level": {"−1.5 to 0 eV": 0.31, "−0.3 to 0 eV": 0.38, "0 to 0.3 eV": 0.45, "0 to 1.5 eV": 0.62}, "shares_at_the_fermi_level_percent": {"Ti 3d": 91, "O 2p": 5, "C 2p": 2, "N 2p": 1, "the rest": 2}, "states_at_the_fermi_level_per_eV_per_atom_of_its_element": {"Ti 3d": 0.79, "C 2p": 0.051, "O 2p": 0.083, "N 2p": 0.038}}, "structure": {"cell": {"a": 5.228, "b": 9.054, "c": 5.304, "beta": 109.17}, "sites": [["Ti", "4i", 0.2385, 0, 0.2251], ["Ti", "8j", 0.2438, 0.3315, 0.2261], ["C", "4g", 0, 0.1667, 0], ["O", "2c", 0, 0, 0.5], ["O", "4h", 0, 0.3333, 0.5], ["N", "2b", 0, 0.5, 0]], "relaxed_in": "r²SCAN", "starting_structure": "a calculated one from the Alexandria database"}, "ground_state": {"method": "r²SCAN", "program": "our DFT code", "energy_above_hull_meV_per_atom": 6, "magnetic_order": "none"}, "notes_on_the_results": {"notes": ["Within 1.5 eV of the Fermi level the density of states, per eV and atom and averaged over about 0.1 eV, is highest (1.32) at the upper end of that range. Within 1.5 eV of the Fermi level it is lowest (0.21) at the lower end of that range."]}, "run_times": {"this_property": ["Our DFT code, r²SCAN single point with density of states (12 atoms, 448 k-points, 2,925-point k-mesh for the density of states): 31 s on 16 vCPUs (AMD EPYC)."]}}